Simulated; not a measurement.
{"formula": "Mg2CoN2", "space_group": "C2/m", "property": "altermagnetism and spin splitting", "method": {"name": "r²SCAN", "program": "dft", "known_error": "Its classing of a given order agreed with a second analysis for all 137 antiferromagnets in our tests, so it is as sure as the calculated order and structure."}, "notes": ["The remaining notes are on the crystal's structure and ground state.", "r²SCAN can choose the wrong magnetic order, or give one to a crystal that really has none.", "r²SCAN puts the magnetic metals Cr, Fe and Co too low in energy beside many of their compounds, so this crystal's energy above the hull may be too high."], "caution": "The crystal's structure or ground state is in some doubt; see the notes after the results.", "structure": {"cell": {"a": 10.146, "b": 4.225, "c": 6.32, "beta": 119.68}, "sites": [["Mg", "4i", 0.0335, 0, 0.2444], ["Mg", "4i", 0.3275, 0, 0.9247], ["Co", "4i", 0.3648, 0, 0.3866], ["N", "4i", 0.1821, 0, 0.1037], ["N", "4i", 0.4735, 0, 0.7142]], "relaxed_in": "r²SCAN", "starting_structure": "a calculated one from the Materials Project"}, "values": {"is_altermagnet": false, "largest_spin_moment_within_a_sphere_μB": 1.78}, "ground_state": {"method": "r²SCAN", "program": "dft", "energy_above_hull_meV_per_atom": 59, "magnetic_order": "antiferromagnetic"}, "notes_on_the_results": {"notes": ["In the calculated order, spins are opposed in all of the Co–Co pairs at 2.38 Å. The real crystal's pattern can be another.", "It isn't an altermagnet, since a translation takes one spin's atoms to the other's, which makes the two spins' bands the same at every k-point. None of the orders that were searched is one.", "The remaining notes are on the crystal's structure and ground state.", "Another structure of this formula, one built by analogy with a form of Ca₂CoN₂, in space group Cmme, lies 25 meV per atom below the crystal.", "Without a U, the gap in r²SCAN of a compound with moments on an open d shell can be several times too narrow."]}}